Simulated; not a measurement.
{"formula": "TlGaSe2", "space_group": "C2/c", "property": "the gap and the moments in a hybrid functional", "method": {"name": "a hybrid functional, starting from the crystal as relaxed in r²SCAN+rVV10", "program": "dft", "settings": {"hybrid": "PBE0"}, "run_in": "PBE0", "as_run": ["The DFT code calculated the crystal as relaxed in r²SCAN+rVV10, with no atom moved, in PBE0, which has 25% exact exchange at every range, with the rest of exchange and correlation from PBE."], "in_general": "Bands and any moments are made self-consistent in the hybrid from the ground state's magnetic order, with atoms held and without spin–orbit coupling. The less a crystal screens, the more exact exchange it needs. In our tests against 125 nonmagnetic solids' measured gaps, HSE06 was mostly nearer where PBE0 gave under 5 eV, which averaged 0.5 too wide. PBE0 was nearer above. Beyond 6.5 eV both fell short. The DFT code gives the levels and the moments, and our own scripts find the band edges among them.", "caveats": ["Spin–orbit coupling, which is left out, may narrow this gap. In our tests on 202 insulators with thallium, pooled over methods from PBE and r²SCAN to hybrids and G₀W₀, it took 0.15 eV off the gap in the median, and up to 1.0."]}, "notes": ["The DFT code calculated the crystal as relaxed in r²SCAN+rVV10, with no atom moved, in PBE0, which has 25% exact exchange at every range, with the rest of exchange and correlation from PBE."], "values": {"band_gap_by_PBE0_in_eV": 2.44}, "structure": {"cell": {"a": 10.753, "b": 10.746, "c": 15.628, "beta": 100.84}, "sites": [["Tl", "8f", 0.0471, 0.2002, 0.391], ["Tl", "8f", 0.2165, 0.4426, 0.119], ["Ga", "8f", 0.0999, 0.1839, 0.6622], ["Ga", "8f", 0.1475, 0.4311, 0.8405], ["Se", "4e", 0, 0.4337, 0.25], ["Se", "4e", 0, 0.9546, 0.25], ["Se", "8f", 0.0499, 0.306, 0.9361], ["Se", "8f", 0.2045, 0.0632, 0.5667], ["Se", "8f", 0.2391, 0.1936, 0.2469]], "relaxed_in": "r²SCAN+rVV10", "starting_structure": "a measured one from the Crystallography Open Database"}, "notes_on_the_results": {"notes": ["Band gap (PBE0): 2.44 eV, indirect, from Γ to a point near k = (0, 0.24, 0). At their nearest, the two edges' k-points lie 0.14 Å⁻¹ apart. The least direct gap is 2.54 eV, at a point near k = (0, 0.13, 0). Spin–orbit coupling, which is left out, may narrow this gap. In our tests on 202 insulators with thallium, pooled over methods from PBE and r²SCAN to hybrids and G₀W₀, it took 0.15 eV off the gap in the median, and up to 1.0. r²SCAN+rVV10's own gap is 1.52 eV, and its least direct gap is 1.61 eV. Here k is in the reciprocal axes of the conventional cell."]}, "run_times": {"this_calculation": ["PBE0 single point with band energies (32 atoms, 12 k-points, bands at 5 k-points): 2.1 min on 32 vCPUs (Intel Xeon)."]}}